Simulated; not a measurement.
{"formula": "Zr3SnO8", "space_group": "I-42m", "property": "Seebeck coefficient against doping and temperature", "of": {"carriers": "electrons"}, "method": {"name": "Boltzmann equation at a constant relaxation time, on r²SCAN's bands with spin–orbit coupling", "program": "The DFT code and BoltzTraP2 26.3.1", "known_error": "In our only tests with gaps over 1 eV in r²SCAN, on three oxides and TiCoSb, whose gaps reach 2.2 eV, it fell short of all 14 measured coefficients, typically by a third."}, "notes": ["BoltzTraP2 interpolated the bands from 155 k-points that symmetry leaves distinct, and misses further points near the edges by about 1 meV.", "Each mass is that of one parabolic band with as many electrons and the same conductivity or Seebeck coefficient.", "The values without an axis are for grains of all orientations side by side.", "While one sign of carrier conducts, the coefficient depends on how the relaxation time changes with energy, and not on its length. The second set of values has scattering in proportion to the density of states, which in doped crystals missed measurements by more, nearly always falling short, and sometimes had the wrong sign.", "Doping only moves the Fermi level in the static crystal's bands, which is crude at 10²¹ per cm³. Phonon drag and polarons are left out, and whether the crystal can be so doped or so heated isn't calculated.", "The remaining notes are on the crystal's structure and ground state.", "The gap in r²SCAN is typically 20 to 30% too narrow, by our tests."], "caution": "Some of these results are doubtful; see the notes after them.", "values": {"net_doping_per_cm3": [1e+18, 1e+19, 1e+20, 1e+21], "seebeck_coefficient_microvolt_per_K": {"300 K": [-529, -335, -175, -104], "600 K": [-699, -502, -314, -161], "900 K": [-771, -573, -378, -194]}, "seebeck_coefficient_with_scattering_by_density_of_states_microvolt_per_K": {"300 K": [-441, -246, -77, -12], "600 K": [-564, -366, -179, -50], "900 K": [-650, -452, -259, -99]}, "seebeck_coefficient_by_axis_microvolt_per_K": {"a": {"300 K": [-531, -338, -181, -114], "600 K": [-714, -517, -330, -175], "900 K": [-786, -588, -392, -207]}, "c": {"300 K": [-526, -332, -166, -83], "600 K": [-670, -473, -284, -129], "900 K": [-737, -539, -343, -160]}}, "conductivity_over_relaxation_time_1e18_per_ohm_m_s": {"300 K": [0.022, 0.22, 2.0, 16], "600 K": [0.016, 0.16, 1.6, 13], "900 K": [0.012, 0.12, 1.2, 11]}, "conductivity_over_relaxation_time_by_axis_1e18_per_ohm_m_s": {"a": {"300 K": [0.02, 0.2, 1.8, 16], "600 K": [0.016, 0.16, 1.5, 14], "900 K": [0.013, 0.13, 1.3, 12]}, "c": {"300 K": [0.026, 0.26, 2.3, 15], "600 K": [0.017, 0.17, 1.6, 12], "900 K": [0.011, 0.11, 1.1, 8.8]}}, "fermi_level_above_the_conduction_band_bottom_eV": {"300 K": [-0.09, -0.03, 0.05, 0.17], "600 K": [-0.26, -0.14, -0.02, 0.13], "900 K": [-0.48, -0.3, -0.12, 0.08]}, "conductivity_mass_in_electron_masses": {"300 K": [1.3, 1.3, 1.4, 1.8], "600 K": [1.7, 1.7, 1.8, 2.1], "900 K": [2.3, 2.3, 2.3, 2.6]}, "seebeck_mass_in_electron_masses": {"300 K": [1.3, 1.3, 1.7, 3.8], "600 K": [2.5, 2.5, 2.6, 3.4], "900 K": [2.9, 2.9, 2.9, 3.0]}, "highest_power_factor_over_relaxation_time_1e10_W_per_m_K2_s": {"300 K": 17, "600 K": 34, "900 K": 41}, "doping_at_that_power_factor_per_cm3": {"300 K": 1e+21, "600 K": 1e+21, "900 K": 1e+21}, "seebeck_coefficient_at_that_power_factor_microvolt_per_K": {"300 K": -104, "600 K": -161, "900 K": -194}, "gap_of_these_bands_eV": 4.46}, "structure": {"cell": {"a": 5.094, "c": 10.541}, "sites": [["Zr", "2a", 0, 0, 0], ["Zr", "4d", 0, 0.5, 0.25], ["Sn", "2b", 0, 0, 0.5], ["O", "8i", 0.2197, 0.2197, 0.1557], ["O", "8i", 0.2358, 0.2358, 0.4041]], "relaxed_in": "r²SCAN", "starting_structure": "a calculated one from the Alexandria database"}, "ground_state": {"method": "r²SCAN", "program": "dft", "energy_above_hull_meV_per_atom": 54, "magnetic_order": "none"}, "notes_on_the_results": {"notes": ["The bands have a gap of 4.46 eV, against a gap of 4.46 eV without spin–orbit coupling.", "Within 0.3 eV of their bottom, the conduction bands have minima at Γ (one valley) and at a point near k = (0.25, 0.24, 0.99) (4 valleys, 0.17 eV higher). Here k is in the reciprocal axes of the conventional cell. Valleys with a barrier of under 15 meV between them count as one.", "The highest power factor is sought among the dopings of 10¹⁷ to 10²¹ per cm³ that give the coefficient the carriers' own sign, and leave the Fermi level within 0.5 eV of the gap. At 300, 600 and 900 K it is still rising at one of those limits."]}, "run_times": {"this_property": ["r²SCAN+SOC single point with band energies, 2 runs (12 atoms, 75 k-points): 14 s (bands at 38 k-points) and 27 s (bands at 145 k-points) on 16 vCPUs (AMD EPYC).", "BoltzTraP2, band interpolation and Boltzmann transport (12 atoms, 28 bands, 155 irreducible k-points): 9 s on 4 vCPUs (AMD EPYC).", "BoltzTraP2, band interpolation and search for valleys (12 atoms, 28 bands, 155 irreducible k-points): 4 s on 4 vCPUs (AMD EPYC).", "Together these used 12 vCPU-minutes."]}}